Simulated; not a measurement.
{"formula": "LaY2Si4", "space_group": "Immm", "property": "plasma frequency and Fermi velocity", "method": {"name": "r²SCAN", "program": "The DFT code and BoltzTraP2 26.3.1", "known_error": "In our tests on 28 metals, its plasma frequencies missed the measured ones by 13% in the median and were mostly too high, most of all in the magnets Fe and FeSn, at 1.7 and 2.6 times the measured."}, "notes": ["BoltzTraP2 interpolated the bands from 1734 irreducible k-points. The sums over the Fermi surface are at 300 K, without spin–orbit coupling. The plasma frequency is Drude's, unscreened. All electrons are taken to have one mean free path λ, which isn't calculated. Correlations that make electrons heavier are left out."], "structure": {"cell": {"a": 3.911, "b": 4.393, "c": 17.606}, "sites": [["La", "2a", 0, 0, 0], ["Y", "4j", 0.5, 0, 0.1829], ["Si", "4i", 0, 0, 0.4322], ["Si", "4j", 0.5, 0, 0.3503]], "relaxed_in": "r²SCAN", "starting_structure": "a calculated one from the Alexandria database"}, "values": {"plasma_frequency_eV": 3.11, "rms_fermi_velocity_1e5_m_per_s": 4.74, "resistivity_times_mean_free_path_1e-16_ohm_m2": 27.2, "lowest_plasma_frequency_eV": 2.07, "highest_plasma_frequency_eV": 4.1, "resistivity_times_mean_free_path_along_best_axis_1e-16_ohm_m2": 15.2, "resistivity_times_mean_free_path_along_worst_axis_1e-16_ohm_m2": 52.2}, "ground_state": {"method": "r²SCAN", "program": "dft", "energy_above_hull_meV_per_atom": 0, "magnetic_order": "none"}, "notes_on_the_results": {"notes": ["The plasma frequency is 4.10 eV along a, 2.81 along c and 2.07 along b, with a root mean square of 3.11. On their own k-mesh, these sums have 0.36 states per eV and atom at the Fermi level.", "The resistivity times λ is 15.2 × 10⁻¹⁶ Ω m² along a, 39.4 along c and 52.2 along b, with a harmonic mean of 27.2."]}, "run_times": {"this_property": ["r²SCAN single point with band energies (7 atoms, 320 k-points, bands at 98 k-points): 17 s on 4 vCPUs (AMD EPYC).", "r²SCAN single point with band energies, 6 runs (7 atoms, 320 k-points): from 10 s (bands at 282 k-points) to 28 s (bands at 1,734 k-points) on 16 vCPUs (AMD EPYC), summing to 89 s.", "BoltzTraP2, band interpolation and Boltzmann transport, 4 runs (7 atoms, 4 bands): from 4 s (98 irreducible k-points) to 20 s (1,734 irreducible k-points) on 4 vCPUs (AMD EPYC), summing to 35 s.", "Together these used 27 vCPU-minutes."]}}